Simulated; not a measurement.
{"formula": "LaYRh2Ga2", "space_group": "P-3m1", "property": "Bader charges", "method": {"name": "r²SCAN, with Bader's analysis of the density", "program": "our DFT code", "known_error": "In our tests on over 100 crystals, our DFT code's and VASP's mean charges of an element differed by 0.01 e in the median, and by about 0.3 e at most, in perchlorates, where our DFT code's match a calculation with all the electrons."}, "notes": ["A Bader charge is not an oxidation state: in a salt it's usually smaller, and in an alloy it also counts how the atoms share the space.", "Our own script averages the atoms' charges, and gives any maximum of the density on a bond between two like atoms of a non-metal or metalloid to those atoms.", "Electrons between the atoms, as in an electride, count as an atom's unless the density has a maximum there."], "structure": {"cell": {"a": 4.348, "c": 7.675}, "sites": [["La", "1a", 0, 0, 0], ["Y", "1b", 0, 0, 0.5], ["Rh", "2d", "1/3", "2/3", 0.2758], ["Ga", "2d", "1/3", "2/3", 0.7248]], "relaxed_in": "r²SCAN", "starting_structure": "a calculated one from the Alexandria database"}, "values": {"mean_charges_e": {"La": 1.53, "Y": 1.69, "Rh": -1.38, "Ga": -0.23}, "mean_basin_volumes_Å3": {"La": 22.6, "Y": 14.9, "Rh": 25.4, "Ga": 18.7}}, "ground_state": {"method": "r²SCAN", "program": "our DFT code", "energy_above_hull_meV_per_atom": 54, "magnetic_order": "none"}, "run_times": {"this_property": ["Our DFT code, r²SCAN single point with Bader charges (6 atoms, 972 k-points): 22 s on 4 vCPUs (AMD EPYC)."]}}